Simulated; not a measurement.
{"formula": "BaP4O11", "space_group": "P2_1/c", "property": "relaxed structure and formation energy", "method": {"name": "r²SCAN", "program": "dft", "known_error": "On oxides and halides in our tests, it missed measured formation enthalpies by 0.07 eV per atom and volumes by 1% on average. Its competing phases and elements may have used any of our builds. Put on one zero, their energies agreed within 0.13 meV per atom in nine of ten, but about one magnetic run in fifty ended in another state."}, "notes": ["A learned potential took the relaxation's first steps, and DFT finished it. No distortion of lower symmetry was looked for, except any that an order of spins or orbitals brings, so the crystal may be unstable against one.", "The hull is built from a list of measured and predicted phases of these elements, in the same method. Most of those were relaxed by a learned potential and then loosely by DFT, which in a few left the potential's cell as it was.", "A label such as P1 counts that element's sites, in the structure's order.", "The formation energy is relative to bcc Ba, black P (measured enthalpies usually start from red P or else from white P, which lies higher) and O₂ molecules.", "The relaxed crystal is itself among the listed phases, one from the Materials Project.", "The gap in r²SCAN is typically 20 to 30% too narrow, by our tests."], "structure": {"cell": {"a": 9.377, "b": 12.836, "c": 13.034, "beta": 133.67}, "sites": [["Ba", "4e", 0.0379, 0.0178, 0.2688], ["P", "4e", 0.3391, 0.2119, 0.9199], ["P", "4e", 0.3831, 0.6657, 0.6108], ["P", "4e", 0.3882, 0.6676, 0.2748], ["P", "4e", 0.4964, 0.0008, 0.6922], ["O", "4e", 0.1919, 0.2042, 0.3435], ["O", "4e", 0.2141, 0.6108, 0.4842], ["O", "4e", 0.2225, 0.6141, 0.2401], ["O", "4e", 0.306, 0.5187, 0.0467], ["O", "4e", 0.287, 0.1005, 0.8943], ["O", "4e", 0.3104, 0.7495, 0.6557], ["O", "4e", 0.3173, 0.5217, 0.7697], ["O", "4e", 0.4585, 0.0963, 0.7552], ["O", "4e", 0.4814, 0.2373, 0.089], ["O", "4e", 0.4592, 0.0967, 0.2071], ["O", "4e", 0.5057, 0.7352, 0.5966]], "relaxed_in": "r²SCAN", "before_relaxation": {"source": "a calculated one from the Materials Project", "space_group": "P2_1/c", "cell": {"a": 9.191, "b": 12.843, "c": 12.919, "beta": 132.58}, "sites": [["Ba", "4e", 0.0392, 0.0175, 0.2688], ["P", "4e", 0.3397, 0.2117, 0.9227], ["P", "4e", 0.3732, 0.6618, 0.6056], ["P", "4e", 0.3967, 0.671, 0.2785], ["P", "4e", 0.4811, 0.0039, 0.6851], ["O", "4e", 0.1973, 0.2038, 0.3386], ["O", "4e", 0.1981, 0.6058, 0.4877], ["O", "4e", 0.2371, 0.6208, 0.2579], ["O", "4e", 0.2825, 0.5126, 0.0465], ["O", "4e", 0.2837, 0.1012, 0.8974], ["O", "4e", 0.3126, 0.7473, 0.6586], ["O", "4e", 0.3426, 0.5278, 0.7921], ["O", "4e", 0.4594, 0.0946, 0.7633], ["O", "4e", 0.4591, 0.2393, 0.0864], ["O", "4e", 0.4628, 0.0972, 0.2164], ["O", "4e", 0.4821, 0.7288, 0.5752]]}}, "values": {"formation_energy_eV_per_atom": -2.469, "energy_above_hull_meV_per_atom": 5, "cohesive_energy_eV_per_atom": 5.4, "band_gap_eV": 6.1, "gap_is_direct": true, "least_direct_gap_eV": 6.1, "density_g_per_cm3": 2.56, "volume_Å3_per_atom": 17.73, "magnetic_order": "none", "dimensions_of_bonding": 3, "is_polar": false, "nearest_neighbours_Å": {"P–O": 1.46, "Ba–O": 2.61}, "neighbours": {"Ba": "6 O at 2.61 to 2.68 Å", "P1, P2, P3 and P4": "4 O at 1.46 to 1.65 Å", "O1, O2, O3, O4, O5 and O7": "1 P at 1.46 to 1.47 Å and 1 Ba at 2.61 to 2.68 Å", "O6, O8, O9, O10 and O11": "2 P at 1.56 to 1.65 Å (128 to 142° apart)"}, "lowest_mixture_of_other_formulas": [{"formula": "Ba2P6O17", "space_group": "P2_1", "share_of_atoms": 0.781, "formation_energy_eV_per_atom": -2.573, "structure_is_from": "the Materials Project"}, {"formula": "P2O5", "space_group": "Pnma", "share_of_atoms": 0.219, "formation_energy_eV_per_atom": -2.118, "structure_is_from": "the Materials Project"}], "energy_above_that_mixture_meV_per_atom": 5}, "notes_on_the_results": {"notes": ["Through its 6 O, Ba shares corners with 6 P. Through their 4 O, P1 and P4 each share corners with 2 Ba and 2 P (P–O–P 128 to 135°). Through their 4 O, P2 and P3 each share corners with 1 Ba and 3 P (P–O–P 128 to 142°).", "Learned potentials relaxed some other structures of this formula and put them higher, and DFT didn't calculate them, so one may still be lower. Of those with another symmetry than this one, the nearest is in space group P-1, and is estimated to lie about 15 meV per atom higher.", "No moments survive from a start with parallel spins.", "The band gap is direct, at Γ. The valence bands are as high at the zone-boundary point k = (0.5, 0, 0), to within 0.01 eV. Here k is in the reciprocal axes of the conventional cell."]}, "run_times": {"relaxation_and_ground_state": ["The learned potential PET-MAD, first guess at the structure, which DFT may not use (64 atoms): 50 s on 4 vCPUs (AMD EPYC).", "r²SCAN single point (64 atoms, 8 k-points, spin-polarised): 21 s on 16 vCPUs (AMD EPYC).", "r²SCAN relaxation, 3 runs (64 atoms): from 24 s (36 k-points, 2 steps) to 71 s (8 k-points, 17 steps) on 16 vCPUs (AMD EPYC), summing to 2.2 min.", "r²SCAN single point with band energies, 2 runs (64 atoms, 8 k-points): 29 s (bands at 21 k-points) and 56 s (bands at 55 k-points) on 16 vCPUs (AMD EPYC).", "Together these used 68 vCPU-minutes."]}}